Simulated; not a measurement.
{"material": "Ni₃Sn₄ on Si(111)", "family": "metallic compounds on silicon and germanium", "design": {"semiconductor": "Si", "face": "(111)", "contact": "Ni3Sn4"}, "name": "Ni₃Sn₄ on Si(111)", "semiconductor": "Si", "semiconductor_face": "(111)", "contact": "Ni3Sn4", "contact_structure": "relaxed from COD 2106093", "contact_space_group": "C2/m", "spin": "none, so any magnetic order is left out", "terminating_element": null, "segregated_element": null, "method": "Periodic cells of alternating semiconductor and contact, each with two interfaces and its own orientation of the contact, which takes the strain. The learned potential PET-MAD chose each cell's endings and arrangement. Our DFT code then relaxed all but the semiconductor's middle in r²SCAN (PAW, 480 eV). A barrier joins r²SCAN's Fermi level to the bulk's HSE06 band edges through the electrostatic potential in that middle, with spin–orbit coupling in the valence edge. It and the interface energy are means of the cell's two interfaces. The interface energy is against the bulk semiconductor and the strained contact, whose strain energy is the learned potential's, at the chemical potentials given, which are in the middle of any range that is left free, and against the pure element for any added atoms. That with no reservoir has each cell at the potentials that favour it least, of those that the two crystals allow. A relaxation has settled once its forces are under 0.12 eV/Å and the next step promises under 0.03 eV, or once they are under 0.35 eV/Å and two steps have gained under 0.03 eV.", "check_against_measurements": {"summary": "This method failed its comparison with measurements on such contacts. Against published barriers of 12 compound contacts on Si and Ge, half of them sputtered nitrides and most with one reading, it was 0.30 eV off (root mean square). The difference between two contacts was 0.36 eV off, which is worse than the 0.26 eV of predicting none, and had the right sign in only 7 of 18 pairs that differ by 0.2 eV or more. Three of the nitrides, including the worst miss, had an amorphous layer at the interface, which the calculation lacks, but it fails without them too. SiGe and interface energies are unchecked. So these values are this method's, and aren't known to be a real contact's.", "properties": {}}, "notes": ["every interface is clean and at 0 K; the search lets the outer 3 to 4 Å of each crystal mix, which for a reactive metal can take up most or all of the contact, as that may be only 11 Å thick", "the search is short and can miss the lowest arrangement, and the barriers have no image lowering or band bending", "the k-mesh is shifted to leave out the zone's centre, so states at a band's very edge aren't sampled; a negative barrier means that the Fermi level lies in the band, and its size is rough", "VASP supplied the band edges' small steps from the k-mesh to the true extrema, and the spin–orbit shift"], "caution": "Some of these results are doubtful; see the notes after them.", "electron_barrier_eV": 0.56, "hole_barrier_eV": 0.55, "hse06_band_gap_eV": 1.12, "interface_energy_J_per_m2": 0.51, "interface_energy_with_no_reservoir_J_per_m2": 0.81, "values_are": "means over the cells", "cells_without_a_result": 0, "barrier_standard_error_eV": 0.07, "barrier_standard_error_is": "from the 0.14 eV by which such a contact's cells usually scatter", "chemical_potentials_against_the_elements_eV": {"Si": 0.0, "Ni": -0.29, "Sn": -0.21}, "cells": [{"contact_face": "(100)", "contact_strains_percent": [5.2, 0.9], "area_angstrom2": 89.7, "formula": "Ni35Si113Sn32", "electron_barrier_eV": 0.6, "hole_barrier_eV": 0.52, "interface_energy_J_per_m2": 0.44, "k_mesh": [4, 2, 1], "largest_force_eV_per_angstrom": 0.05, "relaxation_settled": true, "thickest_mixed_layer_angstrom": 2.4, "contact_atoms": 67, "contact_atoms_over_3.6_angstrom_from_the_semiconductors": 33, "structure_from_the_learned_potential": {"lattice_angstrom": [[0.0, 6.662, 0.0], [-13.463, -3.331, 0.0], [-5.245, -2.186, 37.596]], "species": ["Ni", "Ni", "Ni", "Ni", "Sn", "Sn", "Sn", "Sn", "Sn", "Sn", "Sn", "Si", "Ni", "Sn", "Ni", "Si", "Si", "Si", "Si", "Ni", "Si", "Ni", "Ni", "Ni", "Ni", "Ni", "Si", "Si", "Ni", "Si", "Si", "Si", "Si", "Si", "Si", "Si", "Si", "Si", "Si", "Si", "Si", "Si", "Si", "Si", "Si", "Si", "Si", "Si", "Si", "Si", "Si", "Si", "Si", "Si", "Si", "Si", "Si", "Si", "Si", "Si", "Si", "Si", "Si", "Si", "Si", "Si", "Si", "Si", "Si", "Si", "Si", "Si", "Si", "Si", "Si", "Si", "Si", "Si", "Si", "Si", "Si", "Si", "Si", "Si", "Si", "Si", "Si", "Si", "Si", "Si", "Si", "Si", "Si", "Si", "Si", "Si", "Si", "Si", "Si", "Si", "Si", "Si", "Si", "Si", "Si", "Si", "Si", "Si", "Si", "Si", "Si", "Si", "Si", "Si", "Si", "Si", "Si", "Si", "Si", "Si", "Si", "Si", "Si", "Si", "Si", "Si", "Si", "Si", "Ni", "Si", "Si", "Si", "Ni", "Si", "Ni", "Ni", "Si", "Si", "Ni", "Ni", "Ni", "Ni", "Ni", "Sn", "Sn", "Ni", "Sn", "Sn", "Sn", "Sn", "Sn", "Sn", "Ni", "Ni", "Ni", "Ni", "Sn", "Sn", "Sn", "Sn", "Sn", "Sn", "Sn", "Sn", "Ni", "Ni", "Ni", "Ni", "Ni", "Ni", "Ni", "Ni", "Sn", "Sn", "Sn", "Sn", "Sn", "Sn", "Sn", "Sn"], "cartesian_positions_angstrom": [[-7.117, 0.294, -15.967], [-0.279, 5.306, -15.925], [-10.345, -2.187, -15.901], [-3.589, 2.773, -15.652], [-0.998, 2.933, -15.209], [-11.198, 2.148, -15.213], [-4.728, 0.293, -15.152], [-7.852, 4.67, -15.052], [-7.919, 1.609, -14.018], [-1.517, 6.14, -13.937], [-10.982, -0.905, -13.827], [-3.112, 1.76, -13.644], [-12.972, 0.96, -13.568], [-4.221, 4.382, -13.488], [-9.51, 3.561, -13.27], [-11.586, 2.423, -12.502], [-13.44, -1.058, -12.44], [-5.874, 1.162, -12.077], [-7.69, 4.532, -12.062], [-1.776, 1.121, -11.763], [-9.756, 1.21, -11.693], [-3.97, 2.226, -11.608], [-11.636, -2.239, -11.606], [-9.57, -0.982, -11.573], [-5.808, -1.048, -11.567], [-7.801, 2.303, -11.501], [-1.913, 5.552, -11.43], [-13.276, 1.054, -11.278], [-3.748, 4.539, -10.952], [-5.806, 3.378, -10.695], [-7.667, 0.029, -10.675], [-3.937, 0.146, -10.646], [-9.645, 3.539, -10.644], [-2.009, 3.103, -10.612], [-13.393, -3.172, -10.588], [-11.468, -0.269, -10.438], [-5.788, 3.318, -8.305], [-7.683, 0.001, -8.295], [-3.847, 0.025, -8.273], [-9.606, 3.354, -8.266], [-1.912, 3.313, -8.253], [-13.452, 3.339, -8.23], [-11.509, -0.033, -8.14], [-3.863, 4.444, -7.493], [-7.677, 4.452, -7.472], [-5.774, 1.109, -7.471], [-9.585, 1.13, -7.47], [-13.453, 1.101, -7.465], [-1.92, 1.108, -7.452], [-11.525, -2.25, -7.419], [-7.693, 4.442, -5.104], [-3.846, 4.442, -5.104], [-5.77, 1.11, -5.104], [0.0, 4.442, -5.104], [-1.923, 1.11, -5.104], [-9.616, 1.11, -5.104], [-11.539, -2.221, -5.104], [-5.77, -1.11, -4.318], [-1.923, 5.552, -4.318], [-3.846, 2.221, -4.318], [-11.539, 2.221, -4.318], [0.0, 2.221, -4.318], [-7.693, 2.221, -4.318], [-9.616, -1.11, -4.318], [-5.77, -1.11, -1.963], [-1.923, 5.552, -1.963], [-3.846, 2.221, -1.963], [-11.539, 2.221, -1.963], [0.0, 2.221, -1.963], [-7.693, 2.221, -1.963], [-9.616, -1.11, -1.963], [-3.846, 0.0, -1.178], [0.0, 6.662, -1.178], [-1.923, 3.331, -1.178], [-9.616, 3.331, -1.178], [-11.539, 0.0, -1.178], [-5.77, 3.331, -1.178], [-7.693, 0.0, -1.178], [-3.846, 0.0, 1.178], [0.0, 6.662, 1.178], [-1.923, 3.331, 1.178], [-9.616, 3.331, 1.178], [-11.539, 0.0, 1.178], [-5.77, 3.331, 1.178], [-7.693, 0.0, 1.178], [-1.923, 1.11, 1.963], [-11.539, -2.221, 1.963], [0.0, 4.442, 1.963], [-7.693, 4.442, 1.963], [-9.616, 1.11, 1.963], [-3.846, 4.442, 1.963], [-5.77, 1.11, 1.963], [-1.923, 1.11, 4.318], [-11.539, -2.221, 4.318], [0.0, 4.442, 4.318], [-7.693, 4.442, 4.318], [-9.616, 1.11, 4.318], [-3.846, 4.442, 4.318], [-5.77, 1.11, 4.318], [0.0, 2.221, 5.104], [-9.616, -1.11, 5.104], [-11.539, 2.221, 5.104], [-5.77, -1.11, 5.104], [-7.693, 2.221, 5.104], [-1.923, 5.552, 5.104], [-3.846, 2.221, 5.104], [-13.464, -1.083, 7.435], [-11.517, 2.208, 7.441], [-9.644, -1.139, 7.452], [-7.695, 2.236, 7.455], [-1.908, 5.565, 7.483], [-3.852, 2.211, 7.488], [-5.766, -1.133, 7.494], [-7.723, 0.007, 8.158], [-13.412, -3.296, 8.175], [-11.548, -0.003, 8.239], [-1.921, 3.336, 8.245], [-9.623, 3.307, 8.275], [-3.843, -0.018, 8.296], [-5.776, 3.3, 8.323], [-7.967, 0.231, 10.457], [-13.253, -3.157, 10.502], [-1.983, 3.225, 10.6], [-11.554, -0.035, 10.601], [-9.683, 3.282, 10.659], [-4.001, -0.166, 10.668], [-5.782, 3.238, 10.74], [-1.888, 0.91, 11.266], [-9.66, -1.097, 11.312], [-0.05, 4.584, 11.295], [-7.638, 4.518, 11.411], [-5.933, 0.916, 11.56], [-11.518, 2.292, 11.581], [-3.818, 4.311, 11.665], [-13.469, -1.07, 11.71], [-7.887, 2.217, 11.784], [-11.502, -2.159, 12.205], [-9.766, 0.99, 12.212], [-7.681, -0.255, 12.754], [-2.914, -0.344, 12.789], [-1.527, 4.154, 12.818], [-0.094, 6.604, 13.028], [-10.252, -0.828, 13.712], [-12.265, 0.988, 13.845], [-2.075, 1.875, 13.872], [-3.74, 4.178, 13.884], [-5.352, -0.451, 13.953], [-8.296, 3.926, 13.944], [-12.089, -2.079, 15.057], [-1.892, 5.521, 15.091], [-5.448, 2.914, 15.157], [-8.595, 0.482, 15.204], [-12.915, 2.29, 15.907], [-9.553, -1.886, 15.978], [-2.8, 3.12, 15.973], [-6.158, 0.643, 16.076], [-10.363, 2.406, 16.727], [-6.996, 4.926, 16.862], [-0.253, 3.232, 16.763], [-3.627, 0.763, 16.803], [-10.536, -0.648, 17.935], [-7.204, 1.84, 18.008], [-0.462, 0.158, 17.898], [-3.83, 4.343, 17.913], [-12.2, 1.406, 18.442], [-8.894, 3.902, 18.442], [-2.12, 2.276, 18.44], [-5.498, -0.243, 18.527], [-9.606, 1.473, 19.242], [-6.238, 3.999, 19.251], [-12.947, -1.007, 19.176], [-2.856, -0.19, 19.181], [-11.301, 3.57, 19.652], [-7.962, -0.612, 19.792], [-1.121, 4.42, 19.704], [-4.528, 1.915, 19.691], [-11.424, 0.508, 20.933], [-8.123, 2.969, 20.872], [-1.375, 1.307, 20.813], [-4.68, -1.185, 20.887]]}, "structure_relaxed_in_r2scan": {"lattice_angstrom": [[0.0, 6.662, 0.0], [-13.463, -3.331, 0.0], [-5.314, -2.153, 37.583]], "species": ["Ni", "Ni", "Ni", "Ni", "Sn", "Sn", "Sn", "Sn", "Sn", "Sn", "Sn", "Si", "Ni", "Sn", "Ni", "Si", "Si", "Si", "Si", "Ni", "Si", "Ni", "Ni", "Ni", "Ni", "Ni", "Si", "Si", "Ni", "Si", "Si", "Si", "Si", "Si", "Si", "Si", "Si", "Si", "Si", "Si", "Si", "Si", "Si", "Si", "Si", "Si", "Si", "Si", "Si", "Si", "Si", "Si", "Si", "Si", "Si", "Si", "Si", "Si", "Si", "Si", "Si", "Si", "Si", "Si", "Si", "Si", "Si", "Si", "Si", "Si", "Si", "Si", "Si", "Si", "Si", "Si", "Si", "Si", "Si", "Si", "Si", "Si", "Si", "Si", "Si", "Si", "Si", "Si", "Si", "Si", "Si", "Si", "Si", "Si", "Si", "Si", "Si", "Si", "Si", "Si", "Si", "Si", "Si", "Si", "Si", "Si", "Si", "Si", "Si", "Si", "Si", "Si", "Si", "Si", "Si", "Si", "Si", "Si", "Si", "Si", "Si", "Si", "Si", "Si", "Si", "Si", "Si", "Si", "Ni", "Si", "Si", "Si", "Ni", "Si", "Ni", "Ni", "Si", "Si", "Ni", "Ni", "Ni", "Ni", "Ni", "Sn", "Sn", "Ni", "Sn", "Sn", "Sn", "Sn", "Sn", "Sn", "Ni", "Ni", "Ni", "Ni", "Sn", "Sn", "Sn", "Sn", "Sn", "Sn", "Sn", "Sn", "Ni", "Ni", "Ni", "Ni", "Ni", "Ni", "Ni", "Ni", "Sn", "Sn", "Sn", "Sn", "Sn", "Sn", "Sn", "Sn"], "cartesian_positions_angstrom": [[-7.032, 0.251, -15.952], [-0.2, 5.265, -15.958], [-10.29, -2.2, -15.884], [-3.533, 2.74, -15.68], [-0.973, 2.925, -15.172], [-11.126, 2.123, -15.18], [-4.621, 0.184, -15.172], [-7.763, 4.64, -14.995], [-7.816, 1.575, -13.97], [-1.212, 6.396, -13.989], [-10.975, -0.908, -13.81], [-3.207, 1.755, -13.641], [-13.019, 1.001, -13.543], [-4.617, 4.202, -13.598], [-9.465, 3.579, -13.309], [-11.571, 2.442, -12.504], [-13.443, -1.045, -12.382], [-5.948, 1.184, -11.958], [-7.73, 4.536, -11.987], [-1.816, 1.115, -11.744], [-9.772, 1.212, -11.703], [-3.999, 2.191, -11.598], [-11.653, -2.231, -11.593], [-9.586, -0.96, -11.549], [-5.826, -1.043, -11.534], [-7.848, 2.333, -11.407], [-1.898, 5.512, -11.617], [-13.271, 1.087, -11.244], [-3.755, 4.534, -11.203], [-5.798, 3.386, -10.654], [-7.703, 0.05, -10.644], [-3.88, 0.098, -10.651], [-9.694, 3.571, -10.621], [-2.02, 3.142, -10.631], [-13.421, -3.159, -10.59], [-11.49, -0.282, -10.424], [-5.792, 3.335, -8.284], [-7.683, 0.003, -8.28], [-3.848, 0.018, -8.282], [-9.627, 3.355, -8.258], [-1.911, 3.32, -8.263], [-13.469, 3.35, -8.229], [-11.531, -0.019, -8.127], [-3.854, 4.444, -7.494], [-7.697, 4.45, -7.469], [-5.771, 1.116, -7.474], [-9.591, 1.126, -7.47], [-13.471, 1.114, -7.461], [-1.936, 1.112, -7.453], [-11.541, -2.244, -7.42], [-7.693, 4.442, -5.104], [-3.846, 4.442, -5.104], [-5.77, 1.11, -5.104], [0.0, 4.442, -5.104], [-1.923, 1.11, -5.104], [-9.616, 1.11, -5.104], [-11.539, -2.221, -5.104], [-5.77, -1.11, -4.318], [-1.923, 5.552, -4.318], [-3.846, 2.221, -4.318], [-11.539, 2.221, -4.318], [0.0, 2.221, -4.318], [-7.693, 2.221, -4.318], [-9.616, -1.11, -4.318], [-5.77, -1.11, -1.963], [-1.923, 5.552, -1.963], [-3.846, 2.221, -1.963], [-11.539, 2.221, -1.963], [0.0, 2.221, -1.963], [-7.693, 2.221, -1.963], [-9.616, -1.11, -1.963], [-3.846, 0.0, -1.178], [0.0, 6.662, -1.178], [-1.923, 3.331, -1.178], [-9.616, 3.331, -1.178], [-11.539, 0.0, -1.178], [-5.77, 3.331, -1.178], [-7.693, 0.0, -1.178], [-3.846, 0.0, 1.178], [0.0, 6.662, 1.178], [-1.923, 3.331, 1.178], [-9.616, 3.331, 1.178], [-11.539, 0.0, 1.178], [-5.77, 3.331, 1.178], [-7.693, 0.0, 1.178], [-1.923, 1.11, 1.963], [-11.539, -2.221, 1.963], [0.0, 4.442, 1.963], [-7.693, 4.442, 1.963], [-9.616, 1.11, 1.963], [-3.846, 4.442, 1.963], [-5.77, 1.11, 1.963], [-1.923, 1.11, 4.318], [-11.539, -2.221, 4.318], [0.0, 4.442, 4.318], [-7.693, 4.442, 4.318], [-9.616, 1.11, 4.318], [-3.846, 4.442, 4.318], [-5.77, 1.11, 4.318], [0.0, 2.221, 5.104], [-9.616, -1.11, 5.104], [-11.539, 2.221, 5.104], [-5.77, -1.11, 5.104], [-7.693, 2.221, 5.104], [-1.923, 5.552, 5.104], [-3.846, 2.221, 5.104], [-13.461, -1.083, 7.432], [-11.51, 2.208, 7.443], [-9.639, -1.136, 7.456], [-7.684, 2.25, 7.453], [-1.906, 5.565, 7.482], [-3.848, 2.222, 7.487], [-5.759, -1.136, 7.497], [-7.717, 0.018, 8.159], [-13.409, -3.297, 8.178], [-11.548, -0.008, 8.237], [-1.909, 3.336, 8.243], [-9.616, 3.305, 8.276], [-3.837, -0.009, 8.286], [-5.766, 3.304, 8.345], [-7.994, 0.292, 10.452], [-13.256, -3.146, 10.504], [-1.975, 3.213, 10.589], [-11.547, -0.058, 10.589], [-9.678, 3.276, 10.644], [-4.018, -0.162, 10.647], [-5.772, 3.239, 10.751], [-1.891, 0.911, 11.243], [-9.628, -1.1, 11.285], [-0.017, 4.564, 11.257], [-7.638, 4.514, 11.395], [-5.94, 0.921, 11.535], [-11.523, 2.292, 11.572], [-3.787, 4.328, 11.627], [-13.445, -1.067, 11.718], [-7.9, 2.215, 11.783], [-11.465, -2.17, 12.159], [-9.782, 0.959, 12.217], [-7.694, -0.265, 12.721], [-2.956, -0.304, 12.776], [-1.506, 4.192, 12.791], [-0.124, 6.6, 12.914], [-10.25, -0.904, 13.733], [-12.272, 0.987, 13.823], [-2.149, 1.937, 13.83], [-3.753, 4.181, 13.859], [-5.38, -0.428, 13.94], [-8.316, 3.923, 13.907], [-12.141, -2.113, 15.01], [-1.906, 5.532, 15.062], [-5.464, 2.897, 15.135], [-8.561, 0.472, 15.174], [-12.919, 2.264, 15.923], [-9.556, -1.891, 15.976], [-2.838, 3.126, 15.97], [-6.156, 0.635, 16.1], [-10.347, 2.382, 16.697], [-6.972, 4.897, 16.86], [-0.262, 3.195, 16.72], [-3.596, 0.738, 16.785], [-10.541, -0.644, 17.917], [-7.187, 1.844, 18.019], [-0.472, 0.158, 17.887], [-3.814, 4.358, 17.919], [-12.194, 1.388, 18.385], [-8.896, 3.876, 18.381], [-2.115, 2.283, 18.392], [-5.467, -0.254, 18.495], [-9.592, 1.455, 19.303], [-6.225, 4.011, 19.3], [-12.946, -1.014, 19.195], [-2.826, -0.183, 19.211], [-11.306, 3.557, 19.603], [-7.957, -0.644, 19.782], [-1.121, 4.421, 19.706], [-4.487, 1.91, 19.659], [-11.449, 0.488, 20.91], [-8.11, 2.989, 20.868], [-1.376, 1.34, 20.819], [-4.674, -1.142, 20.89]]}}, {"contact_face": "(100)", "contact_strains_percent": [5.2, 0.9], "area_angstrom2": 89.7, "formula": "Ni36Si110Sn32", "electron_barrier_eV": 0.52, "hole_barrier_eV": 0.59, "interface_energy_J_per_m2": 0.53, "rough_electron_barriers_at_the_semiconductors_upper_and_lower_faces_from_the_field_in_its_middle_eV": [0.46, 0.59], "k_mesh": [4, 2, 1], "largest_force_eV_per_angstrom": 0.095, "relaxation_settled": true, "thickest_mixed_layer_angstrom": 0.5, "contact_atoms": 68, "contact_atoms_over_3.6_angstrom_from_the_semiconductors": 35, "structure_from_the_learned_potential": {"lattice_angstrom": [[0.0, 6.662, 0.0], [-13.463, -3.331, 0.0], [3.366, 3.207, 37.072]], "species": ["Ni", "Ni", "Ni", "Ni", "Sn", "Sn", "Sn", "Sn", "Sn", "Ni", "Sn", "Sn", "Sn", "Ni", "Ni", "Ni", "Ni", "Ni", "Ni", "Ni", "Ni", "Ni", "Si", "Si", "Si", "Si", "Si", "Si", "Si", "Si", "Si", "Si", "Si", "Si", "Si", "Si", "Si", "Si", "Si", "Si", "Si", "Si", "Si", "Si", "Si", "Si", "Si", "Si", "Si", "Si", "Si", "Si", "Si", "Si", "Si", "Si", "Si", "Si", "Si", "Si", "Si", "Si", "Si", "Si", "Si", "Si", "Si", "Si", "Si", "Si", "Si", "Si", "Si", "Si", "Si", "Si", "Si", "Si", "Si", "Si", "Si", "Si", "Si", "Si", "Si", "Si", "Si", "Si", "Si", "Si", "Si", "Si", "Si", "Si", "Si", "Si", "Si", "Si", "Si", "Si", "Si", "Si", "Si", "Si", "Si", "Si", "Si", "Si", "Si", "Si", "Si", "Si", "Si", "Si", "Si", "Si", "Si", "Si", "Si", "Si", "Si", "Si", "Si", "Si", "Si", "Si", "Si", "Ni", "Ni", "Ni", "Si", "Ni", "Si", "Ni", "Si", "Si", "Si", "Ni", "Ni", "Ni", "Ni", "Ni", "Sn", "Sn", "Sn", "Sn", "Sn", "Sn", "Sn", "Sn", "Ni", "Ni", "Ni", "Ni", "Sn", "Sn", "Sn", "Sn", "Sn", "Sn", "Sn", "Sn", "Ni", "Ni", "Ni", "Ni", "Ni", "Ni", "Ni", "Ni", "Sn", "Sn", "Sn", "Sn", "Sn", "Sn", "Sn", "Sn"], "cartesian_positions_angstrom": [[-9.064, 4.41, -15.602], [-12.409, 2.112, -15.504], [-2.232, 2.794, -15.457], [-5.563, 0.338, -15.397], [-4.753, 2.666, -14.739], [-11.505, -2.296, -14.545], [-1.234, 4.98, -14.368], [-7.65, 0.734, -13.843], [-11.408, 0.774, -13.698], [-9.572, -0.92, -13.558], [-1.735, 1.335, -13.474], [-4.421, -0.906, -13.453], [-7.856, 3.888, -13.482], [-2.967, 3.562, -12.995], [-13.123, 3.268, -12.898], [-5.526, 3.592, -12.486], [-2.02, 5.741, -11.892], [-5.644, 0.911, -11.796], [-13.378, 1.016, -11.679], [-9.681, 0.989, -11.669], [-11.328, -2.163, -11.616], [-7.615, 2.237, -11.61], [-13.402, -1.243, -11.57], [-11.521, 2.286, -11.451], [-9.307, -1.241, -11.4], [-3.868, 2.31, -11.354], [-5.777, -1.238, -11.078], [-1.917, 3.67, -10.793], [-3.68, 0.001, -10.638], [-0.298, 6.536, -10.623], [-9.413, 3.152, -10.61], [-11.482, -0.052, -10.556], [-7.62, 0.218, -10.536], [-5.969, 3.079, -10.379], [-1.924, 3.372, -8.377], [-0.014, 6.652, -8.272], [-3.814, 0.022, -8.274], [-9.597, 3.305, -8.26], [-11.54, -0.008, -8.216], [-7.677, 0.022, -8.205], [-5.762, 3.324, -8.108], [-1.913, 1.157, -7.494], [-11.532, -2.244, -7.488], [-0.017, 4.438, -7.474], [-3.809, 4.466, -7.473], [-7.708, 4.452, -7.446], [-9.612, 1.106, -7.44], [-5.739, 1.087, -7.427], [-7.693, 4.442, -5.104], [-3.846, 4.442, -5.104], [-5.77, 1.11, -5.104], [0.0, 4.442, -5.104], [-1.923, 1.11, -5.104], [-9.616, 1.11, -5.104], [-11.539, -2.221, -5.104], [-5.77, -1.11, -4.318], [-1.923, 5.552, -4.318], [-3.846, 2.221, -4.318], [-11.539, 2.221, -4.318], [0.0, 2.221, -4.318], [-7.693, 2.221, -4.318], [-9.616, -1.11, -4.318], [-5.77, -1.11, -1.963], [-1.923, 5.552, -1.963], [-3.846, 2.221, -1.963], [-11.539, 2.221, -1.963], [0.0, 2.221, -1.963], [-7.693, 2.221, -1.963], [-9.616, -1.11, -1.963], [-3.846, 0.0, -1.178], [0.0, 6.662, -1.178], [-1.923, 3.331, -1.178], [-9.616, 3.331, -1.178], [-11.539, 0.0, -1.178], [-5.77, 3.331, -1.178], [-7.693, 0.0, -1.178], [-3.846, 0.0, 1.178], [0.0, 6.662, 1.178], [-1.923, 3.331, 1.178], [-9.616, 3.331, 1.178], [-11.539, 0.0, 1.178], [-5.77, 3.331, 1.178], [-7.693, 0.0, 1.178], [-1.923, 1.11, 1.963], [-11.539, -2.221, 1.963], [0.0, 4.442, 1.963], [-7.693, 4.442, 1.963], [-9.616, 1.11, 1.963], [-3.846, 4.442, 1.963], [-5.77, 1.11, 1.963], [-1.923, 1.11, 4.318], [-11.539, -2.221, 4.318], [0.0, 4.442, 4.318], [-7.693, 4.442, 4.318], [-9.616, 1.11, 4.318], [-3.846, 4.442, 4.318], [-5.77, 1.11, 4.318], [0.0, 2.221, 5.104], [-9.616, -1.11, 5.104], [-11.539, 2.221, 5.104], [-5.77, -1.11, 5.104], [-7.693, 2.221, 5.104], [-1.923, 5.552, 5.104], [-3.846, 2.221, 5.104], [-11.521, 2.221, 7.441], [-1.958, 5.566, 7.444], [-13.451, -1.083, 7.466], [-3.872, 2.191, 7.471], [-9.625, -1.093, 7.471], [-5.78, -1.133, 7.471], [-7.694, 2.203, 7.474], [-13.46, 3.329, 8.14], [-1.944, 3.342, 8.182], [-9.607, 3.345, 8.221], [-7.693, -0.019, 8.274], [-11.536, 0.031, 8.286], [-5.783, 3.31, 8.276], [-3.879, -0.024, 8.295], [-13.423, 3.214, 10.444], [-2.014, 3.489, 10.503], [-9.637, 3.369, 10.558], [-11.497, 0.105, 10.658], [-7.671, -0.174, 10.649], [-5.747, 3.282, 10.648], [-3.916, -0.074, 10.676], [-1.797, 1.196, 11.267], [-11.64, -2.089, 11.513], [-3.905, 2.163, 11.507], [-1.998, 5.578, 11.6], [-5.799, -1.187, 11.584], [-9.448, 1.168, 11.604], [-11.493, 2.273, 11.646], [-0.02, 4.398, 11.72], [-9.543, -1.137, 11.731], [-7.71, 4.126, 11.852], [-5.882, 1.134, 11.876], [-3.842, 4.364, 12.082], [-0.038, 0.418, 12.677], [-1.907, 2.908, 12.805], [-7.67, 0.316, 13.133], [-11.119, -2.386, 13.643], [-0.817, 4.924, 13.766], [-2.473, 0.508, 13.888], [-9.15, 2.576, 13.887], [-13.049, -0.647, 14.0], [-6.04, 4.92, 14.073], [-9.311, -1.058, 14.794], [-5.884, 1.342, 14.894], [-2.629, 3.688, 15.173], [-12.593, 2.827, 15.159], [-8.383, 1.123, 15.794], [-5.095, 3.582, 15.935], [-1.686, 6.0, 15.997], [-11.768, -1.454, 15.978], [-7.635, 3.493, 16.699], [-4.237, -0.707, 16.741], [-10.932, 0.919, 16.697], [-0.871, 1.716, 16.801], [-7.4, -0.111, 17.796], [-4.033, 2.373, 17.888], [-10.756, -2.674, 17.894], [-0.665, 4.805, 17.939], [-5.722, 4.425, 18.423], [-2.349, 0.215, 18.452], [-9.085, 1.94, 18.348], [-12.421, -0.6, 18.402], [-8.387, 4.396, 19.09], [-5.012, 0.238, 19.066], [-11.72, 1.858, 19.125], [-1.635, 2.685, 19.147], [-6.709, 2.302, 19.644], [-3.329, 4.758, 19.731], [-10.032, -0.192, 19.6], [-13.411, -2.746, 19.696], [-6.51, -1.319, 20.751], [-3.166, 1.262, 20.792], [-9.818, 2.818, 20.788], [-13.132, 0.267, 20.803]]}, "structure_relaxed_in_r2scan": {"lattice_angstrom": [[0.0, 6.662, 0.0], [-13.463, -3.331, 0.0], [3.35, 3.231, 37.067]], "species": ["Ni", "Ni", "Ni", "Ni", "Sn", "Sn", "Sn", "Sn", "Sn", "Ni", "Sn", "Sn", "Sn", "Ni", "Ni", "Ni", "Ni", "Ni", "Ni", "Ni", "Ni", "Ni", "Si", "Si", "Si", "Si", "Si", "Si", "Si", "Si", "Si", "Si", "Si", "Si", "Si", "Si", "Si", "Si", "Si", "Si", "Si", "Si", "Si", "Si", "Si", "Si", "Si", "Si", "Si", "Si", "Si", "Si", "Si", "Si", "Si", "Si", "Si", "Si", "Si", "Si", "Si", "Si", "Si", "Si", "Si", "Si", "Si", "Si", "Si", "Si", "Si", "Si", "Si", "Si", "Si", "Si", "Si", "Si", "Si", "Si", "Si", "Si", "Si", "Si", "Si", "Si", "Si", "Si", "Si", "Si", "Si", "Si", "Si", "Si", "Si", "Si", "Si", "Si", "Si", "Si", "Si", "Si", "Si", "Si", "Si", "Si", "Si", "Si", "Si", "Si", "Si", "Si", "Si", "Si", "Si", "Si", "Si", "Si", "Si", "Si", "Si", "Si", "Si", "Si", "Si", "Si", "Si", "Ni", "Ni", "Ni", "Si", "Ni", "Si", "Ni", "Si", "Si", "Si", "Ni", "Ni", "Ni", "Ni", "Ni", "Sn", "Sn", "Sn", "Sn", "Sn", "Sn", "Sn", "Sn", "Ni", "Ni", "Ni", "Ni", "Sn", "Sn", "Sn", "Sn", "Sn", "Sn", "Sn", "Sn", "Ni", "Ni", "Ni", "Ni", "Ni", "Ni", "Ni", "Ni", "Sn", "Sn", "Sn", "Sn", "Sn", "Sn", "Sn", "Sn"], "cartesian_positions_angstrom": [[-9.118, 4.393, -15.61], [-12.409, 2.111, -15.519], [-2.239, 2.775, -15.44], [-5.54, 0.316, -15.384], [-4.757, 2.649, -14.695], [-11.532, -2.267, -14.565], [-1.265, 4.981, -14.385], [-7.718, 0.756, -13.899], [-11.412, 0.832, -13.685], [-9.599, -0.923, -13.56], [-1.713, 1.305, -13.481], [-4.393, -0.921, -13.418], [-7.879, 3.886, -13.514], [-2.933, 3.503, -12.944], [-13.068, 3.209, -12.888], [-5.538, 3.589, -12.484], [-2.015, 5.76, -11.895], [-5.66, 0.891, -11.83], [-13.386, 1.004, -11.656], [-9.658, 0.982, -11.657], [-11.33, -2.202, -11.456], [-7.599, 2.275, -11.61], [-13.342, -1.235, -11.607], [-11.502, 2.246, -11.393], [-9.304, -1.242, -11.399], [-3.907, 2.32, -11.294], [-5.798, -1.238, -11.065], [-1.927, 3.725, -10.786], [-3.683, 0.017, -10.656], [-0.302, 6.592, -10.633], [-9.412, 3.164, -10.598], [-11.471, -0.05, -10.542], [-7.633, 0.247, -10.552], [-5.954, 3.099, -10.363], [-1.932, 3.357, -8.377], [-0.011, 6.647, -8.28], [-3.824, 0.017, -8.288], [-9.596, 3.305, -8.256], [-11.534, -0.004, -8.209], [-7.675, 0.028, -8.221], [-5.765, 3.329, -8.094], [-1.918, 1.137, -7.496], [-11.533, -2.244, -7.488], [-0.021, 4.432, -7.479], [-3.809, 4.465, -7.473], [-7.71, 4.456, -7.448], [-9.606, 1.106, -7.437], [-5.741, 1.085, -7.43], [-7.693, 4.442, -5.104], [-3.846, 4.442, -5.104], [-5.77, 1.11, -5.104], [0.0, 4.442, -5.104], [-1.923, 1.11, -5.104], [-9.616, 1.11, -5.104], [-11.539, -2.221, -5.104], [-5.77, -1.11, -4.318], [-1.923, 5.552, -4.318], [-3.846, 2.221, -4.318], [-11.539, 2.221, -4.318], [0.0, 2.221, -4.318], [-7.693, 2.221, -4.318], [-9.616, -1.11, -4.318], [-5.77, -1.11, -1.963], [-1.923, 5.552, -1.963], [-3.846, 2.221, -1.963], [-11.539, 2.221, -1.963], [0.0, 2.221, -1.963], [-7.693, 2.221, -1.963], [-9.616, -1.11, -1.963], [-3.846, 0.0, -1.178], [0.0, 6.662, -1.178], [-1.923, 3.331, -1.178], [-9.616, 3.331, -1.178], [-11.539, 0.0, -1.178], [-5.77, 3.331, -1.178], [-7.693, 0.0, -1.178], [-3.846, 0.0, 1.178], [0.0, 6.662, 1.178], [-1.923, 3.331, 1.178], [-9.616, 3.331, 1.178], [-11.539, 0.0, 1.178], [-5.77, 3.331, 1.178], [-7.693, 0.0, 1.178], [-1.923, 1.11, 1.963], [-11.539, -2.221, 1.963], [0.0, 4.442, 1.963], [-7.693, 4.442, 1.963], [-9.616, 1.11, 1.963], [-3.846, 4.442, 1.963], [-5.77, 1.11, 1.963], [-1.923, 1.11, 4.318], [-11.539, -2.221, 4.318], [0.0, 4.442, 4.318], [-7.693, 4.442, 4.318], [-9.616, 1.11, 4.318], [-3.846, 4.442, 4.318], [-5.77, 1.11, 4.318], [0.0, 2.221, 5.104], [-9.616, -1.11, 5.104], [-11.539, 2.221, 5.104], [-5.77, -1.11, 5.104], [-7.693, 2.221, 5.104], [-1.923, 5.552, 5.104], [-3.846, 2.221, 5.104], [-11.517, 2.223, 7.445], [-1.962, 5.568, 7.447], [-13.45, -1.085, 7.465], [-3.878, 2.194, 7.48], [-9.622, -1.091, 7.465], [-5.774, -1.134, 7.471], [-7.693, 2.209, 7.471], [-13.462, 3.326, 8.143], [-1.942, 3.339, 8.184], [-9.603, 3.353, 8.228], [-7.688, -0.019, 8.264], [-11.534, 0.027, 8.284], [-5.79, 3.312, 8.293], [-3.879, -0.022, 8.315], [-13.443, 3.213, 10.446], [-2.006, 3.479, 10.506], [-9.636, 3.388, 10.567], [-11.525, 0.068, 10.654], [-7.692, -0.123, 10.632], [-5.778, 3.293, 10.665], [-3.928, -0.049, 10.697], [-1.802, 1.199, 11.263], [-11.635, -2.109, 11.522], [-3.892, 2.185, 11.477], [-1.986, 5.576, 11.568], [-5.86, -1.179, 11.598], [-9.466, 1.174, 11.543], [-11.516, 2.257, 11.537], [-0.029, 4.417, 11.746], [-9.542, -1.145, 11.694], [-7.724, 4.152, 11.928], [-5.894, 1.162, 11.828], [-3.865, 4.386, 12.02], [-0.021, 0.364, 12.682], [-1.904, 2.949, 12.78], [-7.668, 0.221, 13.062], [-11.118, -2.359, 13.671], [-0.839, 4.929, 13.806], [-2.456, 0.511, 13.852], [-9.152, 2.51, 13.841], [-13.046, -0.672, 13.962], [-5.862, 4.98, 14.09], [-9.29, -1.077, 14.804], [-5.872, 1.372, 14.795], [-2.615, 3.641, 15.179], [-12.597, 2.83, 15.162], [-8.358, 1.118, 15.774], [-5.077, 3.56, 15.954], [-1.68, 5.999, 16.017], [-11.792, -1.452, 15.991], [-7.648, 3.528, 16.649], [-4.242, -0.691, 16.752], [-10.936, 0.929, 16.672], [-0.881, 1.726, 16.821], [-7.397, -0.119, 17.778], [-4.028, 2.364, 17.906], [-10.756, -2.676, 17.894], [-0.65, 4.814, 17.958], [-5.727, 4.423, 18.39], [-2.352, 0.227, 18.467], [-9.101, 1.954, 18.266], [-12.417, -0.587, 18.368], [-8.382, 4.37, 19.141], [-5.008, 0.238, 19.1], [-11.72, 1.873, 19.176], [-1.615, 2.685, 19.19], [-6.739, 2.296, 19.606], [-3.333, 4.758, 19.738], [-10.017, -0.176, 19.556], [-13.395, -2.726, 19.711], [-6.492, -1.351, 20.756], [-3.203, 1.278, 20.806], [-9.825, 2.821, 20.792], [-13.089, 0.245, 20.81]]}}, {"contact_face": "(100)", "contact_strains_percent": [1.9, -4.7], "area_angstrom2": 102.5, "formula": "Ni42Si128Sn40", "electron_barrier_eV": 0.52, "hole_barrier_eV": 0.59, "interface_energy_J_per_m2": 0.65, "rough_electron_barriers_at_the_semiconductors_upper_and_lower_faces_from_the_field_in_its_middle_eV": [0.47, 0.58], "k_mesh": [4, 2, 1], "largest_force_eV_per_angstrom": 0.074, "relaxation_settled": true, "thickest_mixed_layer_angstrom": 1.3, "contact_atoms": 82, "contact_atoms_over_3.6_angstrom_from_the_semiconductors": 45, "structure_from_the_learned_potential": {"lattice_angstrom": [[0.0, 6.662, 0.0], [-15.386, 0.0, 0.0], [-0.517, 1.992, 38.091]], "species": ["Sn", "Sn", "Sn", "Sn", "Sn", "Sn", "Sn", "Sn", "Sn", "Ni", "Ni", "Sn", "Ni", "Ni", "Ni", "Ni", "Ni", "Ni", "Si", "Si", "Si", "Si", "Ni", "Ni", "Ni", "Si", "Si", "Si", "Si", "Ni", "Si", "Si", "Si", "Si", "Si", "Si", "Si", "Si", "Si", "Si", "Si", "Si", "Si", "Si", "Si", "Si", "Si", "Si", "Si", "Si", "Si", "Si", "Si", "Si", "Si", "Si", "Si", "Si", "Si", "Si", "Si", "Si", "Si", "Si", "Si", "Si", "Si", "Si", "Si", "Si", "Si", "Si", "Si", "Si", "Si", "Si", "Si", "Si", "Si", "Si", "Si", "Si", "Si", "Si", "Si", "Si", "Si", "Si", "Si", "Si", "Si", "Si", "Si", "Si", "Si", "Si", "Si", "Si", "Si", "Si", "Si", "Si", "Si", "Si", "Si", "Si", "Si", "Si", "Si", "Si", "Si", "Si", "Si", "Si", "Si", "Si", "Si", "Si", "Si", "Si", "Si", "Si", "Si", "Si", "Si", "Si", "Si", "Si", "Si", "Si", "Si", "Si", "Si", "Si", "Si", "Si", "Si", "Si", "Si", "Si", "Si", "Si", "Si", "Ni", "Si", "Si", "Ni", "Si", "Si", "Ni", "Si", "Si", "Si", "Ni", "Ni", "Ni", "Ni", "Ni", "Ni", "Ni", "Sn", "Sn", "Sn", "Sn", "Sn", "Sn", "Sn", "Sn", "Sn", "Sn", "Ni", "Ni", "Ni", "Ni", "Ni", "Sn", "Sn", "Sn", "Sn", "Sn", "Sn", "Sn", "Sn", "Sn", "Sn", "Ni", "Ni", "Ni", "Ni", "Ni", "Ni", "Ni", "Ni", "Ni", "Ni", "Sn", "Sn", "Sn", "Sn", "Sn", "Sn", "Sn", "Sn", "Sn", "Sn", "Ni", "Ni", "Ni", "Ni", "Ni"], "cartesian_positions_angstrom": [[-11.181, 2.3, -15.295], [-4.99, 0.92, -15.244], [-1.855, 3.656, -15.242], [-14.369, 6.277, -15.217], [-8.046, 4.88, -15.107], [-11.302, 5.721, -14.07], [-1.876, 0.437, -14.079], [-5.0, 4.318, -13.927], [-8.156, 1.691, -13.833], [-3.516, 2.323, -13.821], [-12.817, 1.077, -13.721], [-14.829, 2.75, -13.703], [-6.449, 6.333, -13.639], [-9.812, 3.688, -13.545], [-15.066, 0.182, -12.655], [-7.386, 4.118, -12.595], [-5.754, 2.027, -12.595], [-4.045, 6.59, -12.575], [-11.276, 2.216, -12.398], [-13.326, 5.461, -12.237], [-9.264, 5.362, -11.933], [-2.046, 5.439, -11.911], [-15.318, 4.595, -11.634], [-11.415, 4.403, -11.619], [-9.561, 0.958, -11.564], [-3.654, 2.275, -11.583], [-5.864, 5.721, -11.508], [-13.288, 1.154, -11.47], [-7.595, 2.207, -11.223], [-15.184, 2.24, -11.172], [-5.616, 3.471, -10.7], [-1.711, 3.302, -10.697], [-13.386, 3.53, -10.627], [-11.419, 6.573, -10.622], [-9.685, 3.233, -10.609], [-0.634, 0.256, -10.54], [-3.259, 0.236, -10.462], [-7.717, 6.642, -10.437], [-5.759, 3.331, -8.318], [-1.911, 3.352, -8.311], [-0.048, 6.658, -8.268], [-13.437, 3.366, -8.262], [-11.542, 6.644, -8.259], [-9.632, 3.31, -8.238], [-3.819, 6.644, -8.214], [-7.717, 6.628, -8.13], [-13.479, 1.117, -7.514], [-5.763, 1.112, -7.488], [-15.386, 4.44, -7.471], [-3.836, 4.417, -7.472], [-7.688, 4.39, -7.458], [-1.922, 1.144, -7.439], [-11.526, 4.445, -7.44], [-9.643, 1.098, -7.44], [-5.77, 1.11, -5.104], [-7.693, 4.442, -5.104], [-1.923, 1.11, -5.104], [-3.846, 4.442, -5.104], [-13.462, 1.11, -5.104], [0.0, 4.442, -5.104], [-9.616, 1.11, -5.104], [-11.539, 4.442, -5.104], [-3.846, 2.221, -4.318], [-5.77, 5.552, -4.318], [0.0, 2.221, -4.318], [-1.923, 5.552, -4.318], [-11.539, 2.221, -4.318], [-13.462, 5.552, -4.318], [-7.693, 2.221, -4.318], [-9.616, 5.552, -4.318], [-3.846, 2.221, -1.963], [-5.77, 5.552, -1.963], [0.0, 2.221, -1.963], [-1.923, 5.552, -1.963], [-11.539, 2.221, -1.963], [-13.462, 5.552, -1.963], [-7.693, 2.221, -1.963], [-9.616, 5.552, -1.963], [-1.923, 3.331, -1.178], [-3.846, 0.0, -1.178], [-13.462, 3.331, -1.178], [0.0, 6.662, -1.178], [-9.616, 3.331, -1.178], [-11.539, 6.662, -1.178], [-5.77, 3.331, -1.178], [-7.693, 6.662, -1.178], [-1.923, 3.331, 1.178], [-3.846, 6.662, 1.178], [-13.462, 3.331, 1.178], [0.0, 6.662, 1.178], [-9.616, 3.331, 1.178], [-11.539, 6.662, 1.178], [-5.77, 3.331, 1.178], [-7.693, 6.662, 1.178], [0.0, 4.442, 1.963], [-1.923, 1.11, 1.963], [-11.539, 4.442, 1.963], [-13.462, 1.11, 1.963], [-7.693, 4.442, 1.963], [-9.616, 1.11, 1.963], [-3.846, 4.442, 1.963], [-5.77, 1.11, 1.963], [0.0, 4.442, 4.318], [-1.923, 1.11, 4.318], [-11.539, 4.442, 4.318], [-13.462, 1.11, 4.318], [-7.693, 4.442, 4.318], [-9.616, 1.11, 4.318], [-3.846, 4.442, 4.318], [-5.77, 1.11, 4.318], [-13.462, 5.552, 5.104], [0.0, 2.221, 5.104], [-9.616, 5.552, 5.104], [-11.539, 2.221, 5.104], [-5.77, 5.552, 5.104], [-7.693, 2.221, 5.104], [-1.923, 5.552, 5.104], [-3.846, 2.221, 5.104], [-3.828, 2.162, 7.449], [-13.481, 5.568, 7.455], [-5.766, 5.576, 7.45], [-7.713, 2.228, 7.456], [-9.606, 5.556, 7.466], [-11.534, 2.252, 7.469], [-0.02, 2.193, 7.467], [-1.952, 5.522, 7.49], [-5.744, 3.325, 8.096], [-11.538, 0.02, 8.206], [-13.489, 3.343, 8.207], [-7.688, 0.017, 8.235], [-0.027, 6.634, 8.273], [-1.946, 3.291, 8.279], [-9.61, 3.35, 8.307], [-3.863, 6.633, 8.338], [-5.62, 3.367, 10.397], [-11.54, 6.625, 10.538], [-13.511, 3.426, 10.546], [-7.715, 0.062, 10.586], [-0.04, 6.601, 10.645], [-1.932, 3.284, 10.655], [-9.647, 3.323, 10.684], [-3.858, 0.017, 10.748], [-7.526, 4.476, 11.239], [-0.018, 2.176, 11.358], [-5.882, 1.29, 11.446], [-13.345, 1.257, 11.532], [-1.917, 5.424, 11.541], [-11.548, 4.432, 11.567], [-9.574, 1.109, 11.578], [-13.542, 5.6, 11.608], [-3.94, 4.395, 11.724], [-1.966, 1.072, 11.874], [-15.359, 4.369, 11.917], [-5.437, 6.007, 12.567], [-8.491, 3.127, 12.739], [-5.839, 3.486, 12.72], [-11.58, 0.491, 12.772], [-3.004, 6.498, 13.504], [-12.338, 4.813, 13.67], [-9.294, 0.912, 13.778], [-7.806, 5.499, 13.806], [-10.93, 2.806, 13.901], [-4.747, 1.55, 13.967], [-1.636, 4.256, 14.01], [-13.829, 0.203, 14.02], [-4.879, 5.031, 14.956], [-7.806, 2.428, 15.104], [-1.669, 1.231, 15.056], [-14.093, 3.671, 15.144], [-10.958, 6.326, 15.244], [-11.67, 3.99, 16.071], [-8.547, -0.013, 16.047], [-2.514, 5.491, 15.968], [-14.731, 1.352, 16.018], [-5.489, 2.718, 16.037], [-9.253, 4.278, 16.933], [-6.171, 0.333, 16.916], [-0.078, 5.674, 16.883], [-12.334, 1.638, 16.955], [-3.137, 3.057, 16.913], [-9.432, 1.216, 18.073], [-6.376, 3.887, 18.078], [-0.198, 2.571, 18.052], [-12.548, 5.196, 18.086], [-3.314, 6.6, 18.026], [-11.006, 3.198, 18.641], [-7.928, 5.866, 18.6], [-1.783, 4.566, 18.522], [-14.081, 0.544, 18.619], [-4.881, 1.893, 18.63], [-8.57, 3.42, 19.454], [-5.512, 6.085, 19.424], [-14.744, 4.756, 19.423], [-11.665, 0.763, 19.462], [-2.43, 2.098, 19.362], [-10.133, 5.41, 19.94], [-7.075, 1.41, 19.992], [-0.924, 0.069, 19.883], [-13.238, 2.755, 20.014], [-3.963, 4.096, 19.921], [-10.297, 2.313, 21.125], [-7.24, 4.966, 21.144], [-1.106, 3.644, 21.039], [-13.42, 6.318, 21.16], [-4.177, 0.974, 21.073], [-14.135, 3.989, 22.06], [-10.958, 6.612, 21.975], [-4.797, 5.259, 21.954], [-1.791, 1.256, 21.872], [-7.933, 2.568, 22.082]]}, "structure_relaxed_in_r2scan": {"lattice_angstrom": [[0.0, 6.662, 0.0], [-15.386, 0.0, 0.0], [-0.489, 2.026, 38.105]], "species": ["Sn", "Sn", "Sn", "Sn", "Sn", "Sn", "Sn", "Sn", "Sn", "Ni", "Ni", "Sn", "Ni", "Ni", "Ni", "Ni", "Ni", "Ni", "Si", "Si", "Si", "Si", "Ni", "Ni", "Ni", "Si", "Si", "Si", "Si", "Ni", "Si", "Si", "Si", "Si", "Si", "Si", "Si", "Si", "Si", "Si", "Si", "Si", "Si", "Si", "Si", "Si", "Si", "Si", "Si", "Si", "Si", "Si", "Si", "Si", "Si", "Si", "Si", "Si", "Si", "Si", "Si", "Si", "Si", "Si", "Si", "Si", "Si", "Si", "Si", "Si", "Si", "Si", "Si", "Si", "Si", "Si", "Si", "Si", "Si", "Si", "Si", "Si", "Si", "Si", "Si", "Si", "Si", "Si", "Si", "Si", "Si", "Si", "Si", "Si", "Si", "Si", "Si", "Si", "Si", "Si", "Si", "Si", "Si", "Si", "Si", "Si", "Si", "Si", "Si", "Si", "Si", "Si", "Si", "Si", "Si", "Si", "Si", "Si", "Si", "Si", "Si", "Si", "Si", "Si", "Si", "Si", "Si", "Si", "Si", "Si", "Si", "Si", "Si", "Si", "Si", "Si", "Si", "Si", "Si", "Si", "Si", "Si", "Si", "Ni", "Si", "Si", "Ni", "Si", "Si", "Ni", "Si", "Si", "Si", "Ni", "Ni", "Ni", "Ni", "Ni", "Ni", "Ni", "Sn", "Sn", "Sn", "Sn", "Sn", "Sn", "Sn", "Sn", "Sn", "Sn", "Ni", "Ni", "Ni", "Ni", "Ni", "Sn", "Sn", "Sn", "Sn", "Sn", "Sn", "Sn", "Sn", "Sn", "Sn", "Ni", "Ni", "Ni", "Ni", "Ni", "Ni", "Ni", "Ni", "Ni", "Ni", "Sn", "Sn", "Sn", "Sn", "Sn", "Sn", "Sn", "Sn", "Sn", "Sn", "Ni", "Ni", "Ni", "Ni", "Ni"], "cartesian_positions_angstrom": [[-11.191, 2.316, -15.298], [-4.938, 0.877, -15.264], [-1.848, 3.644, -15.23], [-14.362, 6.25, -15.196], [-8.028, 4.851, -15.086], [-11.247, 5.776, -14.022], [-1.865, 0.417, -14.087], [-5.017, 4.29, -13.952], [-8.155, 1.684, -13.83], [-3.519, 2.318, -13.8], [-12.85, 1.114, -13.739], [-14.832, 2.781, -13.659], [-6.412, 6.328, -13.656], [-9.828, 3.706, -13.578], [-15.067, 0.182, -12.638], [-7.427, 4.112, -12.544], [-5.759, 2.069, -12.588], [-4.03, 6.592, -12.552], [-11.293, 2.261, -12.414], [-13.321, 5.481, -12.198], [-9.294, 5.382, -11.927], [-2.029, 5.439, -11.911], [-15.323, 4.594, -11.621], [-11.421, 4.407, -11.607], [-9.58, 0.977, -11.598], [-3.678, 2.29, -11.56], [-5.889, 5.732, -11.511], [-13.263, 1.173, -11.476], [-7.597, 2.188, -11.214], [-15.178, 2.238, -11.139], [-5.62, 3.498, -10.696], [-1.714, 3.281, -10.683], [-13.371, 3.524, -10.624], [-11.419, 6.564, -10.63], [-9.679, 3.254, -10.63], [-0.622, 0.256, -10.526], [-3.247, 0.25, -10.457], [-7.726, 6.66, -10.423], [-5.768, 3.332, -8.316], [-1.917, 3.338, -8.307], [-0.044, 6.646, -8.255], [-13.44, 3.363, -8.261], [-11.544, 6.64, -8.265], [-9.62, 3.318, -8.246], [-3.82, 6.639, -8.208], [-7.725, 6.637, -8.121], [-13.478, 1.112, -7.511], [-5.764, 1.113, -7.487], [-15.391, 4.428, -7.468], [-3.84, 4.408, -7.473], [-7.686, 4.397, -7.453], [-1.922, 1.134, -7.433], [-11.528, 4.437, -7.444], [-9.652, 1.106, -7.441], [-5.77, 1.11, -5.104], [-7.693, 4.442, -5.104], [-1.923, 1.11, -5.104], [-3.846, 4.442, -5.104], [-13.462, 1.11, -5.104], [0.0, 4.442, -5.104], [-9.616, 1.11, -5.104], [-11.539, 4.442, -5.104], [-3.846, 2.221, -4.318], [-5.77, 5.552, -4.318], [0.0, 2.221, -4.318], [-1.923, 5.552, -4.318], [-11.539, 2.221, -4.318], [-13.462, 5.552, -4.318], [-7.693, 2.221, -4.318], [-9.616, 5.552, -4.318], [-3.846, 2.221, -1.963], [-5.77, 5.552, -1.963], [0.0, 2.221, -1.963], [-1.923, 5.552, -1.963], [-11.539, 2.221, -1.963], [-13.462, 5.552, -1.963], [-7.693, 2.221, -1.963], [-9.616, 5.552, -1.963], [-1.923, 3.331, -1.178], [-3.846, 0.0, -1.178], [-13.462, 3.331, -1.178], [0.0, 6.662, -1.178], [-9.616, 3.331, -1.178], [-11.539, 6.662, -1.178], [-5.77, 3.331, -1.178], [-7.693, 6.662, -1.178], [-1.923, 3.331, 1.178], [-3.846, 6.662, 1.178], [-13.462, 3.331, 1.178], [0.0, 6.662, 1.178], [-9.616, 3.331, 1.178], [-11.539, 6.662, 1.178], [-5.77, 3.331, 1.178], [-7.693, 6.662, 1.178], [0.0, 4.442, 1.963], [-1.923, 1.11, 1.963], [-11.539, 4.442, 1.963], [-13.462, 1.11, 1.963], [-7.693, 4.442, 1.963], [-9.616, 1.11, 1.963], [-3.846, 4.442, 1.963], [-5.77, 1.11, 1.963], [0.0, 4.442, 4.318], [-1.923, 1.11, 4.318], [-11.539, 4.442, 4.318], [-13.462, 1.11, 4.318], [-7.693, 4.442, 4.318], [-9.616, 1.11, 4.318], [-3.846, 4.442, 4.318], [-5.77, 1.11, 4.318], [-13.462, 5.552, 5.104], [0.0, 2.221, 5.104], [-9.616, 5.552, 5.104], [-11.539, 2.221, 5.104], [-5.77, 5.552, 5.104], [-7.693, 2.221, 5.104], [-1.923, 5.552, 5.104], [-3.846, 2.221, 5.104], [-3.825, 2.165, 7.447], [-13.482, 5.563, 7.453], [-5.761, 5.574, 7.443], [-7.714, 2.224, 7.46], [-9.608, 5.554, 7.464], [-11.539, 2.26, 7.474], [-0.02, 2.2, 7.474], [-1.939, 5.529, 7.494], [-5.743, 3.325, 8.092], [-11.54, 0.021, 8.193], [-13.492, 3.348, 8.226], [-7.685, 0.005, 8.227], [-0.012, 6.642, 8.284], [-1.947, 3.292, 8.279], [-9.61, 3.348, 8.311], [-3.86, 6.629, 8.326], [-5.605, 3.361, 10.397], [-11.537, 6.638, 10.516], [-13.486, 3.433, 10.573], [-7.709, 0.061, 10.578], [-0.014, 6.63, 10.655], [-1.96, 3.254, 10.651], [-9.657, 3.345, 10.691], [-3.877, 0.014, 10.73], [-7.519, 4.478, 11.241], [-0.029, 2.172, 11.399], [-5.871, 1.285, 11.425], [-13.325, 1.273, 11.479], [-1.934, 5.438, 11.488], [-11.522, 4.478, 11.586], [-9.556, 1.116, 11.574], [-13.527, 5.593, 11.64], [-3.916, 4.388, 11.736], [-1.981, 1.064, 11.827], [-15.384, 4.392, 11.796], [-5.438, 5.983, 12.503], [-8.505, 3.126, 12.743], [-5.826, 3.452, 12.688], [-11.556, 0.421, 12.734], [-3.002, 6.448, 13.488], [-12.314, 4.797, 13.702], [-9.296, 0.889, 13.777], [-7.815, 5.497, 13.813], [-10.984, 2.746, 13.906], [-4.767, 1.513, 13.95], [-1.621, 4.21, 13.96], [-13.85, 0.267, 13.938], [-4.9, 5.029, 14.928], [-7.879, 2.441, 15.134], [-1.694, 1.198, 15.047], [-14.108, 3.668, 15.126], [-10.979, 6.316, 15.253], [-11.692, 3.976, 16.088], [-8.554, 0.002, 16.055], [-2.513, 5.454, 15.958], [-14.731, 1.346, 16.01], [-5.521, 2.721, 16.01], [-9.259, 4.282, 16.931], [-6.141, 0.316, 16.89], [-0.039, 5.668, 16.87], [-12.325, 1.61, 16.964], [-3.145, 3.017, 16.889], [-9.415, 1.245, 18.098], [-6.378, 3.885, 18.082], [-0.172, 2.582, 18.049], [-12.556, 5.203, 18.104], [-3.317, 6.606, 18.017], [-11.008, 3.202, 18.609], [-7.914, 5.873, 18.544], [-1.784, 4.559, 18.443], [-14.065, 0.547, 18.619], [-4.88, 1.891, 18.606], [-8.567, 3.44, 19.507], [-5.519, 6.085, 19.489], [-14.757, 4.769, 19.473], [-11.656, 0.788, 19.542], [-2.419, 2.1, 19.362], [-10.12, 5.421, 19.952], [-7.073, 1.415, 19.99], [-0.926, 0.067, 19.873], [-13.248, 2.759, 20.016], [-3.965, 4.078, 19.902], [-10.291, 2.36, 21.163], [-7.239, 4.968, 21.189], [-1.121, 3.654, 21.048], [-13.423, 6.348, 21.191], [-4.163, 0.978, 21.073], [-14.139, 4.0, 22.067], [-10.934, 6.653, 21.988], [-4.765, 5.249, 21.948], [-1.767, 1.274, 21.866], [-7.899, 2.573, 22.114]]}}, {"contact_face": "(110)", "contact_strains_percent": [5.0, -5.8], "area_angstrom2": 64.1, "formula": "Ni27Si80Sn24", "electron_barrier_eV": 0.62, "hole_barrier_eV": 0.5, "interface_energy_J_per_m2": 0.43, "k_mesh": [4, 4, 1], "largest_force_eV_per_angstrom": 0.097, "relaxation_settled": true, "thickest_mixed_layer_angstrom": 1.5, "contact_atoms": 51, "contact_atoms_over_3.6_angstrom_from_the_semiconductors": 28, "structure_from_the_learned_potential": {"lattice_angstrom": [[0.0, 6.662, 0.0], [-9.616, -3.331, 0.0], [4.642, 1.271, 37.874]], "species": ["Sn", "Sn", "Sn", "Sn", "Ni", "Sn", "Sn", "Ni", "Ni", "Si", "Si", "Si", "Si", "Si", "Ni", "Ni", "Ni", "Ni", "Si", "Si", "Si", "Si", "Si", "Si", "Si", "Si", "Si", "Si", "Si", "Si", "Si", "Si", "Si", "Si", "Si", "Si", "Si", "Si", "Si", "Si", "Si", "Si", "Si", "Si", "Si", "Si", "Si", "Si", "Si", "Si", "Si", "Si", "Si", "Si", "Si", "Si", "Si", "Si", "Si", "Si", "Si", "Si", "Si", "Si", "Si", "Si", "Si", "Si", "Si", "Si", "Si", "Si", "Si", "Si", "Si", "Si", "Si", "Si", "Si", "Si", "Si", "Si", "Si", "Si", "Si", "Si", "Si", "Si", "Ni", "Ni", "Si", "Ni", "Ni", "Si", "Si", "Si", "Si", "Ni", "Ni", "Sn", "Sn", "Ni", "Ni", "Sn", "Sn", "Sn", "Sn", "Ni", "Ni", "Sn", "Sn", "Ni", "Ni", "Sn", "Sn", "Ni", "Ni", "Sn", "Sn", "Sn", "Sn", "Ni", "Ni", "Sn", "Sn", "Ni", "Ni", "Sn", "Sn", "Ni", "Ni"], "cartesian_positions_angstrom": [[-5.634, 3.136, -15.362], [-0.807, 1.35, -15.323], [-3.875, 0.76, -14.91], [-8.533, 2.162, -14.669], [-5.325, -1.265, -14.089], [-7.842, -1.288, -13.986], [-3.058, 4.169, -13.753], [-2.104, 1.68, -13.215], [-3.914, 0.136, -12.389], [-1.727, -0.474, -12.288], [-7.879, 2.378, -12.008], [-0.322, 2.358, -11.865], [-5.798, -0.968, -11.845], [-3.89, 2.399, -11.753], [-7.858, -2.022, -11.535], [-5.961, 1.348, -11.501], [-0.208, 4.628, -11.461], [-2.14, 1.262, -10.794], [-7.834, 0.186, -10.7], [-5.928, 3.497, -10.701], [-0.035, 0.17, -10.546], [-2.148, 3.729, -10.49], [-3.615, -0.902, -10.45], [-7.701, 0.035, -8.32], [-5.774, 3.355, -8.314], [-3.813, -0.04, -8.267], [-9.585, 3.338, -8.208], [-1.932, 3.333, -8.192], [-5.76, 1.118, -7.524], [-1.907, 1.096, -7.465], [-7.67, -2.183, -7.476], [-9.605, 1.111, -7.452], [-3.86, 4.425, -7.424], [-7.693, -2.221, -5.104], [-3.846, 4.442, -5.104], [-5.77, 1.11, -5.104], [0.0, 4.442, -5.104], [-1.923, 1.11, -5.104], [-5.77, -1.11, -4.318], [-1.923, 5.552, -4.318], [-3.846, 2.221, -4.318], [-7.693, 2.221, -4.318], [0.0, 2.221, -4.318], [-5.77, -1.11, -1.963], [-1.923, 5.552, -1.963], [-3.846, 2.221, -1.963], [-7.693, 2.221, -1.963], [0.0, 2.221, -1.963], [-3.846, 0.0, -1.178], [0.0, 6.662, -1.178], [-1.923, 3.331, -1.178], [-5.77, 3.331, -1.178], [-7.693, 0.0, -1.178], [-3.846, 0.0, 1.178], [0.0, 6.662, 1.178], [-1.923, 3.331, 1.178], [-5.77, 3.331, 1.178], [-7.693, 0.0, 1.178], [-1.923, 1.11, 1.963], [-7.693, -2.221, 1.963], [0.0, 4.442, 1.963], [-3.846, 4.442, 1.963], [-5.77, 1.11, 1.963], [-1.923, 1.11, 4.318], [-7.693, -2.221, 4.318], [0.0, 4.442, 4.318], [-3.846, 4.442, 4.318], [-5.77, 1.11, 4.318], [0.0, 2.221, 5.104], [-5.77, -1.11, 5.104], [-7.693, 2.221, 5.104], [-1.923, 5.552, 5.104], [-3.846, 2.221, 5.104], [-5.781, -1.111, 7.446], [-1.92, 5.549, 7.463], [-7.708, 2.211, 7.461], [-0.003, 2.223, 7.47], [-3.844, 2.222, 7.477], [-5.787, 3.338, 8.217], [-3.853, -0.019, 8.23], [-7.693, -0.013, 8.255], [-1.92, 3.343, 8.264], [-9.622, 3.333, 8.263], [-5.818, 3.378, 10.564], [-3.996, -0.053, 10.577], [-7.692, -0.059, 10.612], [-1.874, 3.372, 10.628], [-9.583, -3.297, 10.632], [-3.83, 2.225, 11.221], [-7.698, 2.192, 11.279], [-1.908, 1.043, 11.546], [-5.825, -1.055, 11.607], [-9.563, -1.154, 11.652], [-0.036, 4.442, 11.808], [-3.924, 4.365, 11.859], [-5.711, 1.241, 11.938], [-7.682, -2.335, 12.01], [-3.44, 0.269, 12.934], [-4.516, 2.464, 13.571], [-7.09, -0.223, 13.86], [-2.146, 4.914, 13.852], [-9.6, 0.283, 13.924], [-4.711, 4.983, 13.93], [-1.502, 1.528, 14.44], [-6.618, 3.347, 14.571], [-4.471, 0.636, 15.329], [-9.366, 2.476, 15.369], [-1.368, 3.832, 16.134], [-6.146, -1.149, 16.127], [-8.737, -0.794, 16.395], [-3.941, 4.026, 16.254], [-7.702, 3.535, 16.939], [-2.847, 1.786, 16.912], [-1.949, -0.557, 17.582], [-6.727, 1.19, 17.601], [-9.257, 1.492, 17.849], [-4.461, -0.139, 17.846], [-1.274, 2.915, 18.659], [-6.055, 4.59, 18.629], [-9.027, -2.824, 19.157], [-4.223, 2.163, 19.179], [-1.043, 5.275, 19.98], [-5.818, 0.276, 20.055], [-8.36, 0.637, 20.234], [-3.578, -1.106, 20.204], [-7.388, -1.726, 20.826], [-2.61, 3.236, 20.874], [-1.61, 0.9, 21.406], [-6.371, 2.633, 21.52], [-8.9, 2.929, 21.662], [-4.165, 1.25, 21.827]]}, "structure_relaxed_in_r2scan": {"lattice_angstrom": [[0.0, 6.662, 0.0], [-9.616, -3.331, 0.0], [4.61, 1.285, 37.899]], "species": ["Sn", "Sn", "Sn", "Sn", "Ni", "Sn", "Sn", "Ni", "Ni", "Si", "Si", "Si", "Si", "Si", "Ni", "Ni", "Ni", "Ni", "Si", "Si", "Si", "Si", "Si", "Si", "Si", "Si", "Si", "Si", "Si", "Si", "Si", "Si", "Si", "Si", "Si", "Si", "Si", "Si", "Si", "Si", "Si", "Si", "Si", "Si", "Si", "Si", "Si", "Si", "Si", "Si", "Si", "Si", "Si", "Si", "Si", "Si", "Si", "Si", "Si", "Si", "Si", "Si", "Si", "Si", "Si", "Si", "Si", "Si", "Si", "Si", "Si", "Si", "Si", "Si", "Si", "Si", "Si", "Si", "Si", "Si", "Si", "Si", "Si", "Si", "Si", "Si", "Si", "Si", "Ni", "Ni", "Si", "Ni", "Ni", "Si", "Si", "Si", "Si", "Ni", "Ni", "Sn", "Sn", "Ni", "Ni", "Sn", "Sn", "Sn", "Sn", "Ni", "Ni", "Sn", "Sn", "Ni", "Ni", "Sn", "Sn", "Ni", "Ni", "Sn", "Sn", "Sn", "Sn", "Ni", "Ni", "Sn", "Sn", "Ni", "Ni", "Sn", "Sn", "Ni", "Ni"], "cartesian_positions_angstrom": [[-5.616, 3.141, -15.334], [-0.745, 1.342, -15.342], [-3.875, 0.762, -14.906], [-8.517, 2.153, -14.629], [-5.325, -1.245, -14.088], [-7.855, -1.267, -13.993], [-3.059, 4.173, -13.78], [-2.065, 1.649, -13.24], [-3.909, 0.11, -12.348], [-1.752, -0.464, -12.256], [-7.859, 2.431, -11.956], [-0.294, 2.378, -11.867], [-5.869, -0.856, -11.894], [-3.845, 2.396, -11.815], [-7.838, -1.976, -11.528], [-5.904, 1.471, -11.468], [-0.224, 4.671, -11.508], [-2.098, 1.333, -10.805], [-7.842, 0.253, -10.696], [-5.895, 3.623, -10.644], [-0.028, 0.2, -10.548], [-2.104, 3.715, -10.47], [-3.734, -1.12, -10.485], [-7.708, 0.037, -8.319], [-5.782, 3.354, -8.281], [-3.835, -0.081, -8.314], [-9.599, 3.327, -8.213], [-1.934, 3.312, -8.173], [-5.76, 1.098, -7.526], [-1.929, 1.067, -7.475], [-7.687, -2.188, -7.472], [-9.609, 1.102, -7.449], [-3.861, 4.412, -7.409], [-7.693, -2.221, -5.104], [-3.846, 4.442, -5.104], [-5.77, 1.11, -5.104], [0.0, 4.442, -5.104], [-1.923, 1.11, -5.104], [-5.77, -1.11, -4.318], [-1.923, 5.552, -4.318], [-3.846, 2.221, -4.318], [-7.693, 2.221, -4.318], [0.0, 2.221, -4.318], [-5.77, -1.11, -1.963], [-1.923, 5.552, -1.963], [-3.846, 2.221, -1.963], [-7.693, 2.221, -1.963], [0.0, 2.221, -1.963], [-3.846, 0.0, -1.178], [0.0, 6.662, -1.178], [-1.923, 3.331, -1.178], [-5.77, 3.331, -1.178], [-7.693, 0.0, -1.178], [-3.846, 0.0, 1.178], [0.0, 6.662, 1.178], [-1.923, 3.331, 1.178], [-5.77, 3.331, 1.178], [-7.693, 0.0, 1.178], [-1.923, 1.11, 1.963], [-7.693, -2.221, 1.963], [0.0, 4.442, 1.963], [-3.846, 4.442, 1.963], [-5.77, 1.11, 1.963], [-1.923, 1.11, 4.318], [-7.693, -2.221, 4.318], [0.0, 4.442, 4.318], [-3.846, 4.442, 4.318], [-5.77, 1.11, 4.318], [0.0, 2.221, 5.104], [-5.77, -1.11, 5.104], [-7.693, 2.221, 5.104], [-1.923, 5.552, 5.104], [-3.846, 2.221, 5.104], [-5.78, -1.108, 7.447], [-1.91, 5.554, 7.46], [-7.702, 2.216, 7.471], [-0.004, 2.229, 7.471], [-3.845, 2.227, 7.477], [-5.78, 3.341, 8.229], [-3.846, -0.019, 8.221], [-7.692, -0.008, 8.262], [-1.922, 3.348, 8.26], [-9.612, 3.34, 8.266], [-5.816, 3.371, 10.585], [-3.981, -0.065, 10.563], [-7.707, -0.062, 10.622], [-1.897, 3.364, 10.616], [-9.6, -3.313, 10.642], [-3.822, 2.202, 11.252], [-7.705, 2.18, 11.27], [-1.9, 1.041, 11.519], [-5.81, -1.068, 11.595], [-9.556, -1.163, 11.685], [-0.062, 4.434, 11.748], [-3.906, 4.364, 11.838], [-5.729, 1.198, 11.869], [-7.677, -2.34, 11.974], [-3.442, 0.256, 12.904], [-4.599, 2.41, 13.544], [-7.075, -0.24, 13.842], [-2.118, 4.932, 13.827], [-9.569, 0.31, 13.893], [-4.689, 4.965, 13.916], [-1.454, 1.553, 14.352], [-6.663, 3.352, 14.499], [-4.455, 0.614, 15.31], [-9.393, 2.493, 15.373], [-1.377, 3.808, 16.094], [-6.15, -1.166, 16.118], [-8.732, -0.779, 16.393], [-3.957, 3.969, 16.209], [-7.692, 3.541, 16.921], [-2.853, 1.767, 16.934], [-1.956, -0.581, 17.579], [-6.722, 1.201, 17.592], [-9.248, 1.507, 17.845], [-4.461, -0.117, 17.835], [-1.252, 2.911, 18.644], [-6.02, 4.587, 18.61], [-9.042, -2.83, 19.161], [-4.234, 2.177, 19.198], [-1.032, 5.255, 20.013], [-5.808, 0.263, 20.073], [-8.359, 0.639, 20.248], [-3.567, -1.11, 20.197], [-7.388, -1.722, 20.829], [-2.584, 3.248, 20.874], [-1.614, 0.904, 21.426], [-6.373, 2.651, 21.554], [-8.895, 2.96, 21.682], [-4.159, 1.299, 21.823]]}}], "notes_on_the_results": {"notes": ["in 1 of its 4 cells the two crystals have mixed, so the interface isn't abrupt: the barrier there is that of the mixed layer found, and not of the contact's own crystal and face, and the interface energy includes the heat of that reaction, as far as this thin cell and short search let it go", "the search could add or remove atoms at the chemical potentials given, as if from a reservoir, and the interface energy includes what that gained; had the two crystals been their only source, with pure elements left over, the same cells would give 0.81 J/m², or less if those elements reacted in turn"]}, "run_times": ["structure search with the learned potential PET-MAD, 8 runs (130 to 235 atoms): 739 to 1,439 s each on 16 vCPUs (AMD EPYC, Intel Xeon).", "r²SCAN relaxation in our DFT code, 4 runs (131 to 210 atoms): 142 to 360 s each on 16 vCPUs (AMD EPYC, Intel Xeon).", "r²SCAN single point in our DFT code (180 atoms): 1,276 s on 16 vCPUs (AMD EPYC).", "r²SCAN single point in our DFT code, 3 runs (131 to 210 atoms): 148 to 268 s each on 16 vCPUs (AMD EPYC)."]}